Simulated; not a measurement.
{"formula": "Ag2GaAl2", "space_group": "R-3m", "property": "Bader charges", "method": {"name": "r²SCAN, with Bader's analysis of the density", "program": "our DFT code", "known_error": "In our tests on over 100 crystals, our DFT code's and VASP's mean charges of an element differed by 0.01 e in the median, and by about 0.3 e at most, in perchlorates, where our DFT code's match a calculation with all the electrons."}, "notes": ["A Bader charge is not an oxidation state: in a salt it's usually smaller, and in an alloy it also counts how the atoms share the space.", "Our own script averages the atoms' charges, and gives any maximum of the density on a bond between two like atoms of a non-metal or metalloid to those atoms.", "Electrons between the atoms, as in an electride, count as an atom's unless the density has a maximum there."], "structure": {"cell": {"a": 2.972, "c": 32.623}, "sites": [["Ag", "6c", 0, 0, 0.2028], ["Ga", "3a", 0, 0, 0], ["Al", "6c", 0, 0, 0.3991]], "relaxed_in": "r²SCAN", "starting_structure": "a calculated one from the Alexandria database"}, "values": {"mean_charges_e": {"Ag": -0.46, "Ga": -0.77, "Al": 0.85}, "mean_basin_volumes_Å3": {"Ag": 19.2, "Ga": 20.0, "Al": 12.4}}, "ground_state": {"method": "r²SCAN", "program": "our DFT code", "energy_above_hull_meV_per_atom": 42, "magnetic_order": "none"}, "run_times": {"this_property": ["Our DFT code, r²SCAN single point with Bader charges (5 atoms, 1,323 k-points): 16 s on 4 vCPUs (AMD EPYC)."]}}